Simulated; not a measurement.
{"formula": "EuCo2As2", "space_group": "I4/mmm", "property": "dilute substitutional solute", "of": {"solute": "Bi"}, "method": {"name": "r²SCAN supercell, relaxed in a fixed cell and corrected for its strain", "program": "dft", "known_error": "In pure non-magnetic metals, plain r²SCAN missed 22 measured heats of solution by 0.13 eV on average and up to 0.5, 32 changes of volume by 0.6 Å³ and up to 3.8, with transition metals' the worst, and 18 bindings with a vacancy by 0.07 eV and up to 0.2, and all three heats at saturation were 0.3 to 0.7 eV too high; no compound was checked; no magnet was checked in this functional."}, "notes": ["One atom of Bi took the place of one of Eu or As or Co in a ferromagnetic supercell of 60 atoms that repeats every 10.4 Å, and the atoms were relaxed in the fixed cell. Each of three unlike sites was calculated.", "The remaining notes are on the crystal's structure and ground state.", "r²SCAN puts Eu's filled 4f levels too high, which narrows the gap of a compound of divalent Eu or closes it, and its volume can be 5% too small.", "r²SCAN can give a metal moments that are too large, or that the real one lacks, and can choose the wrong order."], "caution": "Some of these results are doubtful; see the notes after them.", "structure": {"cell": {"a": 4.023, "c": 10.389}, "sites": [["Eu", "2a", 0, 0, 0], ["Co", "4d", 0, 0.5, 0.25], ["As", "4e", 0, 0, 0.3603]], "relaxed_in": "r²SCAN", "starting_structure": "a calculated one from the Materials Project"}, "values": {"replaces": "Eu", "heat_of_solution_from_its_element_eV": 1.13, "chemical_potential_of_the_replaced_atom_for_that_heat_from_its_element_eV": -2.47, "heat_of_solution_at_saturation_eV": 1.13, "change_of_volume_Å3_per_solute_atom": 4.0}, "ground_state": {"method": "r²SCAN", "program": "dft", "energy_above_hull_meV_per_atom": 0, "magnetic_order": "ferromagnetic"}, "notes_on_the_results": {"notes": ["Its heat of solution on Eu is 1.13 eV, counted from rhombohedral Bi (space group R-3m). That is for the growth of the host that favours the solute most, with a chemical potential, counted from the element at 0 K, of −2.47 eV for Eu, in equilibrium with elemental Co and solid CoAs₂ from the Materials Project. The heat would be 1.36 eV on As and 3.75 eV on Co, in the growth that favours each. So those differences needn't be site preferences. The Bi prefers the site of Eu to that of As by 0.38 eV where the host is grown poorest in Eu, the site of As to that of Eu by 0.10 eV where it is poorest in As, and the site of Eu to that of As by 0.32 eV where it is poorest in Co. None of the compounds of Bi that were calculated would form first in that growth, so the heat at saturation is the same. The higher the heat at saturation, the less dissolves.", "With the Bi on Eu, relaxing moves the nearest atoms: 10 As by up to 0.13 Å outwards; 8 Co by 0.03 Å inwards on average. The Bi ends 0.50 Å off the site, and as nearest neighbours has 8 Co at 2.84 to 3.70 Å, 10 As at 3.12 to 4.24 Å and 4 Eu at 3.99 Å. By the cell's stress and the host's bulk modulus, each atom of Bi would swell the crystal by 4.0 Å³, or 24% of a mean atom's volume. The Bi has next to no moment. It changes the crystal's net moment by −7.63 μB.", "On As the Bi would change the volume by +11.5 Å³, and has 4 Co at 2.54 Å and 1 As at 2.93 Å. On Co it would change the volume by +21.7 Å³, and has 4 Co at 2.77 Å and 4 As at 2.78 Å.", "No site between the atoms was calculated. Each cell was relaxed again after the Bi had been pushed 0.3 Å off its place, so that no symmetry could hold it. That lowered the cell's energy by 0.13 eV for the lone Bi on Eu, and the results above are for that form. A lower form may still have been missed. Zero-point motion and the entropy of vibrations are left out."]}, "run_times": {"this_property": ["Choice of a supercell: 4 s on 16 vCPUs (AMD EPYC).", "r²SCAN single point, 3 runs (5 atoms, 1,728 k-points, spin-polarised): 27 to 30 s each on 4 vCPUs (Intel Xeon), summing to 84 s.", "r²SCAN single point, 4 runs (60 atoms, 144 k-points, spin-polarised): 4.1 to 14 min each on 16 vCPUs, summing to 35 min.", "r²SCAN relaxation in a fixed cell, 10 runs (60 atoms, 16 k-points, spin-polarised): from 53 s (4 steps) to 3.9 min (5 steps) on 16 vCPUs, summing to 22 min.", "Together these used 15 vCPU-hours.", "Its runs, timed or not, include those on the perfect crystal, but not any shared ones behind its elements' energies and its competing phases."]}}